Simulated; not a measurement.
{"formula": "Ba6Ca2RuIr3O18", "space_group": "Cm", "property": "a calculation that gave no result", "of": {"calculation": "the phonons' Boltzmann equation", "settings": {"functional": "r2SCAN", "temperature": 300, "grain": 100}}, "method": {"name": "the phonons' Boltzmann equation, for the crystal as relaxed in r²SCAN", "program": "dft"}, "notes": ["The remaining notes are on the crystal's structure and ground state.", "Without a U, r²SCAN can turn an insulating oxide or halide with moments into a metal.", "The magnetic orders were compared without spin–orbit coupling, which is strong on Ru and Ir, and can change which is lowest.", "r²SCAN can give a metal moments that are too large, or that the real one lacks, and can choose the wrong order."], "structure": {"cell": {"a": 10.208, "b": 5.911, "c": 14.608, "beta": 90.75}, "sites": [["Ba", "2a", 0, 0, 0], ["Ba", "2a", 0.002, 0, 0.6707], ["Ba", "2a", 0.3294, 0, 0.4926], ["Ba", "2a", 0.3358, 0, 0.1786], ["Ba", "2a", 0.6645, 0, 0.3347], ["Ba", "2a", 0.6706, 0, 0.8349], ["Ca", "2a", 0.6663, 0, 0.5821], ["Ca", "2a", 0.6679, 0, 0.0874], ["Ru", "2a", 0.3316, 0, 0.9274], ["Ir", "2a", 0.0043, 0, 0.2491], ["Ir", "2a", 0.3381, 0, 0.7444], ["Ir", "2a", 0.9947, 0, 0.4205], ["O", "2a", 0.1556, 0, 0.3398], ["O", "2a", 0.1855, 0, 0.8274], ["O", "2a", 0.4813, 0, 0.0022], ["O", "2a", 0.4962, 0, 0.6799], ["O", "2a", 0.8358, 0, 0.4897], ["O", "2a", 0.8557, 0, 0.1672], ["O", "4b", 0.0666, 0.2305, 0.4995], ["O", "4b", 0.0853, 0.2318, 0.1758], ["O", "4b", 0.248, 0.2334, 0.9917], ["O", "4b", 0.2616, 0.2314, 0.669], ["O", "4b", 0.4093, 0.2266, 0.8371], ["O", "4b", 0.4228, 0.2628, 0.3321]], "relaxed_in": "r²SCAN", "starting_structure": "a calculated one from the Materials Project"}, "ground_state": {"method": "r²SCAN", "program": "dft", "energy_above_hull_meV_per_atom": 8, "magnetic_order": "antiferromagnetic"}, "notes_on_the_results": {"notes": ["The conductivity isn't settled, since in 2 of the first 2 pairs of displaced supercells the electrons settled with other magnetic moments than the crystal's at rest. The supercells have other k-points and another smearing than the ground state, which can change a metal's moments too.", "The remaining notes are on the crystal's structure and ground state.", "The crystal's relaxation began in space group P3m1 with 30 atoms in the primitive cell, and didn't keep that symmetry.", "Against the structure on which the magnetic orders were first compared, the lowest one's relaxation shifts atoms by up to 0.15 Å.", "Spin–orbit coupling takes the ground state's density of states at the Fermi level from 0.22 to 0.34 per eV per atom."]}, "run_times": {"this_calculation": ["Drawing of randomly displaced supercells: 12 s on 4 vCPUs (AMD EPYC).", "r²SCAN single point, 4 runs (spin-polarised): from 10 min (180 atoms, 12 k-points) to 37 min (300 atoms, 2×2×2 k-mesh) on 16 vCPUs (Intel Xeon), summing to 73 min.", "Together these used 19 vCPU-hours."]}}